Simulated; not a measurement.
{"formula": "K2TcF6", "space_group": "P-3m1", "property": "orbital make-up of the electronic states", "method": {"name": "r²SCAN, with Löwdin's projections of the states", "program": "our DFT code", "known_error": "In our tests on 61 crystals, our DFT code and VASP agreed within 0.05 eV on a centre and 1 point on a share nine times in ten, but another choice of orbitals often changes a share by 10 to 60% of itself, and typically moves a centre by 0.1 eV, or by 0.3 for an early metal's d and 0.7 for a metal's p."}, "notes": ["Our DFT code projects the states on free atoms' orbitals, made orthogonal by Löwdin's method, and our own script averages over energy, so counts and shares are approximate.", "A shell's centre is the mean energy of the middle 80% of its filled states, over all its element's atoms, and its marks are the means around their 10% and 90% points. Its count includes its share of the bonds, so a formally empty shell has one too.", "What a shell has below the lowest energy that is counted, as in the 2s bands of N, O and F, is left out, so its count can be short.", "Energies are from the valence-band top, and states are counted down to −12 eV, or −17 for K 3p. A shell may have gaps between its marks, so its centre is a mean and needn't be a level. Weight in a distant band can pull a mark far out, and the centre too.", "The shares of the highest filled and the lowest empty state are means over any states that are degenerate with them. Those within 0.3 eV can differ, since a flatter band nearby can outweigh that state.", "The rest of the states lies in shells that aren't named, such as most elements' outer s, or in no orbital, as between the atoms. Most metals' empty p shells aren't projected on, so their neighbours' counts and shares take in part of that weight.", "The remaining notes are on the crystal's structure and ground state.", "r²SCAN can choose the wrong magnetic order, or give one to a crystal that really has none."], "caution": "The crystal's structure or ground state is in some doubt; see the notes after the results.", "structure": {"cell": {"a": 5.792, "c": 4.582}, "sites": [["K", "2d", "1/3", "2/3", 0.2934], ["Tc", "1a", 0, 0, 0], ["F", "6i", 0.1625, 0.8375, 0.7696]], "relaxed_in": "r²SCAN", "starting_structure": "a measured one from the Crystallography Open Database"}, "values": {"filled_shells": {"K 3p": {"electrons_per_atom": 6.0, "centre_eV": -11.73, "lower_mark_eV": -11.8, "upper_mark_eV": -11.6}, "Tc 4d": {"electrons_per_atom": 4.5, "centre_eV": -3.26, "lower_mark_eV": -6.1, "upper_mark_eV": -0.1}, "F 2p": {"electrons_per_atom": 5.6, "centre_eV": -3.97, "lower_mark_eV": -5.7, "upper_mark_eV": -2.8}}, "shares_within_0.3_eV_of_the_valence_band_top_percent": {"Tc 4d": 64, "F 2p": 34, "the rest": 2}, "shares_within_0.3_eV_of_the_conduction_band_bottom_percent": {"Tc 4d": 81, "F 2p": 17, "the rest": 1}, "shares_of_the_highest_filled_state_percent": {"Tc 4d": 63, "F 2p": 36, "the rest": 1}, "shares_of_the_lowest_empty_state_percent": {"Tc 4d": 81, "F 2p": 17, "the rest": 2}}, "ground_state": {"method": "r²SCAN", "program": "our DFT code", "energy_above_hull_meV_per_atom": 0, "magnetic_order": "antiferromagnetic"}, "notes_on_the_results": {"notes": ["The highest energy at which K 3p holds most of the states is −11.62 eV, and the next band begins 5.30 eV above that.", "The remaining notes are on the crystal's structure and ground state.", "Without a U, the gap in r²SCAN of a compound with moments on an open d shell can be several times too narrow."]}, "run_times": {"this_property": ["Our DFT code, r²SCAN single point with density of states (18 atoms, 5×5×5 k-mesh, 12×12×12 k-mesh for the density of states, spin-polarised): 1.9 min on 16 vCPUs (AMD EPYC)."]}}